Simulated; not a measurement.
{"formula": "Na3Y2USe6", "space_group": "C2/m", "property": "Bader charges", "method": {"name": "r²SCAN+rVV10, with Bader's analysis of the density", "program": "our DFT code", "known_error": "In our tests on over 100 crystals, our DFT code's and VASP's mean charges of an element differed by 0.01 e in the median, and by about 0.3 e at most, in perchlorates, where our DFT code's match a calculation with all the electrons."}, "notes": ["A Bader charge is not an oxidation state: in a salt it's usually smaller, and in an alloy it also counts how the atoms share the space.", "Our own script averages the atoms' charges, and gives any maximum of the density on a bond between two like atoms of a non-metal or metalloid to those atoms.", "The values leave out spin–orbit coupling.", "The remaining notes are on the crystal's structure and ground state.", "A partly filled 5f shell has several states in r²SCAN, and a calculation can end in one that is up to 0.1 eV per atom above the lowest, with another gap and another ranking of the magnetic orders.", "The ground state's moments on uranium are the spins alone, without the orbital moments that spin–orbit coupling brings. The real moments on uranium, and their order, may be quite different, or they may vanish.", "r²SCAN puts the filled 5f levels of uranium too high and the empty ones too low, so the real gap may be much wider than r²SCAN's.", "The ground state's two gaps alone don't show whether spin–orbit coupling has inverted the bands.", "With spin–orbit coupling a gap in r²SCAN+rVV10 is usually too narrow, unless the bands are inverted, so it needn't be nearer the real one than the gap without.", "r²SCAN+rVV10 can choose the wrong magnetic order, or give one to a crystal that really has none."], "caution": "The crystal's structure or ground state is in some doubt; see the notes after the results.", "values": {"mean_charges_e": {"Na": 0.86, "Y": 1.96, "U": 1.84, "Se": -1.39}, "mean_basin_volumes_Å3": {"Na": 9.6, "Y": 15.2, "U": 22.2, "Se": 37.9}}, "structure": {"cell": {"a": 7.201, "b": 12.476, "c": 7.284, "beta": 109.26}, "sites": [["Na", "2a", 0, 0, 0], ["Na", "4g", 0, 0.3343, 0], ["Y", "4h", 0, 0.1668, 0.5], ["U", "2d", 0, 0.5, 0.5], ["Se", "4i", 0.238, 0, 0.7359], ["Se", "8j", 0.2489, 0.3297, 0.7354]], "relaxed_in": "r²SCAN+rVV10", "starting_structure": "a calculated one from the Alexandria database"}, "ground_state": {"method": "r²SCAN+rVV10", "program": "our DFT code", "energy_above_hull_meV_per_atom": 6, "magnetic_order": "ferromagnetic", "kind_of_order_is_decided_in_this_method": false}, "notes_on_the_results": {"notes": ["The remaining notes are on the crystal's structure and ground state.", "The magnetic order is undecided, since the lowest states are too close to rank with confidence.", "The gap depends on the order: in r²SCAN+rVV10 and on the same k-points, another state, with opposed spins and no net moment, has a gap that is 0.07 eV wider."]}, "run_times": {"this_property": ["Our DFT code, r²SCAN+rVV10 single point with Bader charges (12 atoms, 120 k-points, spin-polarised): 69 s on 16 vCPUs (Intel Xeon)."]}}